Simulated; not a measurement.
{"formula": "CoNiP6", "space_group": "C2/m", "property": "optical response and colour of a metal", "method": {"name": "r²SCAN", "program": "dft", "known_error": "In our tests on 21 metals, its reflectance near 633 nm missed the measured one by 4 percentage points in the median, but by 19 to 28 in copper, TiN and AuAl₂, and in an earlier test by 38 in VN."}, "notes": ["The spectrum is that of independent particles, without local fields or spin–orbit coupling. The free electrons' damping isn't calculated, but taken as 0.1 eV. The transitions between bands are smeared by 0.1 eV, and their lifetimes, which would smooth peaks and dips, are left out.", "A reflectance is a flat surface's at normal incidence, and the colour is that of its mirror reflection in daylight. They and ε are means over polarisations. The film is free-standing and has that mean ε, and the sunlight is AM1.5G. The sphere is far smaller than the wavelength, and a value for a range is a mean over photon energy.", "The lowest plasmon is taken as the first energy at which ε₁ rises through zero with an ε₂ under 2, or under 5 if that zero is sharp. The strongest peak of energy loss can lie far higher. Over 8 eV ε₁ often grazes zero, so the plasmon can be many eV wide, and another zero could have counted. Its energy hasn't been tested against measurement.", "The remaining notes are on the crystal's structure and ground state.", "r²SCAN puts the magnetic metals Cr, Fe and Co too low in energy beside many of their compounds, so one that has been made can seem unstable, most of all where that element is among its competing phases."], "values": {"unscreened_plasma_energy_of_free_electrons_eV": 2.55, "least_unscreened_plasma_energy_over_polarisations_eV": 2.18, "polarisation_of_plasmon_and_onset": "in the direction in which the crystal conducts best", "lowest_plasmon_eV": 21.28, "interband_onset_eV": null, "reflectance_percent": {"450 nm": 51, "550 nm": 48, "633 nm": 44, "650 nm": 43}, "permittivity_at_633_nm": {"ε1": 20, "ε2": 10}, "interband_ε2": {"0.5 eV": 27, "0.75 eV": 11, "1 eV": 8.0, "1.25 eV": 6.8, "1.5 eV": 6.5, "2 eV": 11, "3 eV": 21, "5 eV": 14}, "colour_CIELAB": {"L*": 74, "a*": -2, "b*": -4, "C*": 4}, "sunlight_absorbed_by_an_opaque_piece_percent": 56, "daylight_through_a_10_nm_film_percent": 23, "width_of_hyperbolic_range_eV": 0.0, "absorption_of_a_small_sphere_in_water_um2_per_um3": {"400 to 700 nm": 6.4, "700 to 1350 nm": 3.4}, "mean_interband_ε2_from_800_to_2500_nm": 9.8}, "structure": {"cell": {"a": 10.921, "b": 7.734, "c": 7.74, "beta": 134.79}, "sites": [["Co", "4e", 0.25, 0.25, 0], ["Ni", "4f", 0.25, 0.25, 0.5], ["P", "4i", 0.1455, 0, 0.2897], ["P", "4i", 0.1509, 0, 0.0062], ["P", "8j", 0.0042, 0.3561, 0.8562], ["P", "8j", 0.1441, 0.1481, 0.6481]], "relaxed_in": "r²SCAN", "starting_structure": "a calculated one from the Alexandria database"}, "ground_state": {"method": "r²SCAN", "program": "dft", "energy_above_hull_meV_per_atom": 16, "magnetic_order": "none"}, "notes_on_the_results": {"notes": ["The free electrons' plasma energy is 2.55 eV (2.8 nearly perpendicular to the ab plane, 2.7 along b and 2.2 at 5° from a). The plasmon is given for light polarised in the direction in which the crystal conducts best. That polarisation's ε₁ first rises through zero at 0.82 eV, but with an ε₂ of 11 that is too damped to count as a plasmon. The lowest zero that is sharp, or has little loss, is the plasmon at 21.28 eV.", "Up to 8 eV, the mean ε₂ of the transitions between bands has a local peak of 22 at 2.8 eV. For light polarised in the direction in which the crystal conducts best, the ε₂ of the transitions between bands is already over 1 at 0.3 eV, the lowest energy that is looked at, so no onset is given. A clear window, in which it stays under 1 just above the plasmon, is looked for only where the plasmon lies under 5 eV.", "Between 0.5 and 5 eV, a small sphere of it in water absorbs with its most prominent peak at 0.81 eV, where its cross-section for each volume is 6.9 μm² per μm³ and ε is −1.5 + 8.6i for the polarisation that absorbs most. By 5 eV that cross-section has risen further, to 39. The sphere's plasmon needs ε₁ near −3.5 and a small ε₂.", "From 0.63 eV to 0.83 eV, ε₁ is negative for one polarisation and positive for another, and that is the widest of several such stretches. But to count as hyperbolic it has to be larger in size than ε₂ in both, and no such range is 0.05 eV wide. Within that stretch it comes nearest at 0.77 eV, where ε is −4.2 + 9.6i along b and 5.5 + 12i at 6° from a."]}, "run_times": {"this_property": ["r²SCAN single point with independent-particle optics (16 atoms, 256 k-points, 159 bands, k·p interpolation between the k-points): 59 s on 16 vCPUs (AMD EPYC)."]}}